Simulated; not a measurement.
{"formula": "Rb2InPuBr6", "space_group": "P2_1/c", "property": "magnetic ground state among collinear orders", "method": {"name": "r²SCAN+U (U = 1 eV on Pu)", "program": "dft", "known_error": "Our tests don't give its error for the magnetic order of a compound of Np or Pu, and it can choose the wrong order, or give one to a crystal that really has none."}, "notes": ["The moments are spins alone, and a site's is that within a sphere whose radius is about 0.4 of its atom's shortest bond.", "The values with spin–orbit coupling rest on a further run, with no atom moved and the spins started along c. All the others leave it out. A small change in an actinide's spin doesn't show that the coupling matters little.", "The moments on plutonium are the spins alone, without the orbital moment, which opposes the spin and is usually as large or larger. The real moments on plutonium, and their order, may be quite different, or they may vanish. With five 5f electrons plutonium's real moment is about 1 μB at most, and with six it is zero, so a larger spin here doesn't mean a larger real moment."], "caution": "Some of these results are doubtful; see the notes after them.", "structure": {"cell": {"a": 7.898, "b": 8.637, "c": 13.671, "beta": 123}, "sites": [["Rb", "4e", 0.2114, 0.0857, 0.7471], ["In", "2a", 0, 0, 0], ["Pu", "2d", 0.5, 0, 0.5], ["Br", "4e", 0.1465, 0.1762, 0.447], ["Br", "4e", 0.2708, 0.7154, 0.4368], ["Br", "4e", 0.3853, 0.0427, 0.263]], "relaxed_in": "r²SCAN+U (U = 1 eV on Pu)", "starting_structure": "a calculated one from the Alexandria database"}, "values": {"magnetic_order": "ferromagnetic", "kind_of_order_is_decided_in_this_method": false, "net_moment_μB_per_formula_unit": 5.0, "magnetisation_T": 0.15, "site_moments_μB": {"Pu": 4.81}, "with_spin_orbit": {"sizes_of_spin_moments_μB": {"Pu": 4.64}, "net_spin_moment_μB_per_formula_unit": 4.85}, "without_it_on_the_same_k_points": {"sizes_of_spin_moments_μB": {"Pu": 4.81}, "net_spin_moment_μB_per_formula_unit": 5.0}, "list_of_orders": [{"order": "spins opposed in all of the Pu–Pu pairs at 7.90 Å and none at 8.09 Å", "energy_meV_per_magnetic_atom": -0.2}, {"order": "spins opposed in all of the Pu–Pu pairs at 7.90 Å and all at 8.09 Å", "energy_meV_per_magnetic_atom": -0.1}, {"order": "spins opposed in none of the Pu–Pu pairs at 7.90 Å and half at 8.09 Å", "energy_meV_per_magnetic_atom": -0.1}, {"order": "spins opposed in all of the Pu–Pu pairs at 7.90 Å and half at 8.09 Å", "energy_meV_per_magnetic_atom": 0.0}, {"order": "parallel spins", "energy_meV_per_magnetic_atom": 0}]}, "ground_state": {"method": "r²SCAN+U", "program": "dft", "energy_above_hull_meV_per_atom": 26}, "notes_on_the_results": {"notes": ["By their coarse meshes of k-points, the list's energies can be several meV off.", "The magnetic order is undecided, since the lowest states are too close to rank with confidence. One of them has opposed spins and no net moment, and the values are for another. The spins lie 7.9 Å or more apart and hardly couple, so they would be paramagnetic at all but the lowest temperatures.", "No state is clearly lower than this one, of those found from six collinear starts. The list's distances and energies, per Pu, are from rougher runs with fewer k-points, on the structure relaxed from parallel spins. With the full k-points, and relaxed only where that promised a gain, the best other state lies 0.2 meV per Pu lower. That is so slight that parallel spins are shown by convention. The gap depends on the order: in r²SCAN+U and on the same k-points, another state, with opposed spins and no net moment, has a gap that is 0.15 eV wider. The list leaves out further states, from 0.0 up.", "The electrons with a U may settle in several states, and this is the lowest that a search found in this cell."]}}